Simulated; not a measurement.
{"formula": "SrPb3F8", "space_group": "I4/mmm", "property": "refractive index and optical absorption", "method": {"name": "r²SCAN by independent particles, moved to HSE06's gap, without excitons, local fields, phonons or spin–orbit coupling", "program": "dft", "known_error": "In our tests on 54 crystals with direct gaps over 1.2 eV, it missed the refractive index measured below the gap by 3% on average, while Abbe numbers were about a quarter too high, and absorption near the edge was often only half the measured."}, "notes": ["If p, d or f levels of Pb form a band edge, spin–orbit coupling mixes them, which can brighten a weak or forbidden transition, though not one that parity forbids.", "The onsets share the error of HSE06's gap. In our tests on ten halides of Tl or Pb, HSE06 without spin–orbit coupling missed the measured gap by 0.3 eV on average, either way.", "In our tests on five halides of Tl or Pb, HSE06's gap with the coupling was 0.4 to 1.0 eV narrower than the measured one.", "Coordinates of k are in the reciprocal axes of the conventional cell.", "The remaining notes are on the crystal's structure and ground state.", "Without spin–orbit coupling, the gap in r²SCAN of a halide of Tl or Pb is typically about 10% too narrow.", "With spin–orbit coupling a gap in r²SCAN is usually too narrow, so it needn't be nearer the real one than the gap without."], "caution": "Some of these results are doubtful; see the notes after them.", "structure": {"cell": {"a": 5.889, "c": 11.777}, "sites": [["Sr", "2a", 0, 0, 0], ["Pb", "2b", 0, 0, 0.5], ["Pb", "4d", 0, 0.5, 0.25], ["F", "16m", 0.247, 0.247, 0.1235]], "relaxed_in": "r²SCAN", "starting_structure": "a calculated one from the Alexandria database"}, "values": {"refractive_index_at_long_wavelengths": 1.72, "electronic_permittivity": 2.97, "refractive_index_at_589_nm": 1.75, "birefringence_at_long_wavelengths": 0.0, "birefringence_at_589_nm": 0.0, "abbe_number": 40, "onset_of_direct_absorption_at_1_per_μm_eV": 6.23, "onset_above_band_gap_eV": 0.26, "onset_of_direct_absorption_at_10_per_μm_eV": 6.38, "direct_absorption_at_589_nm_per_μm": 0, "efficiency_of_an_ideal_solar_cell_0.5_μm_thick_by_direct_absorption_percent": 0.0}, "ground_state": {"method": "r²SCAN", "program": "dft", "energy_above_hull_meV_per_atom": 0, "magnetic_order": "none"}, "notes_on_the_results": {"notes": ["Every transition is moved up by 0.90 eV, which makes the least direct gap 6.22 eV, as in HSE06. The band gap in HSE06 is 5.97 eV, and without phonons nothing is absorbed between the two.", "The transition across r²SCAN's least direct gap, at the zone-boundary point k = (0.5, 0, 0.5), is forbidden or nearly so: its Kane energy 2|p|²/m is under 0.01 eV. The first transition at that point whose mean Kane energy is 1 eV or more lies 0.53 eV higher.", "The polarisations' onsets lie close together: their spread, from where one reaches 1 per μm to where all do, is 0.02 eV.", "Up to 13 eV, the mean ε₂, smoothed by 0.1 eV, has peaks of 3.8 at 6.8 eV, 5.4 at 9.3 eV and 2.2 at 11.4 eV.", "Spin–orbit coupling, which is left out, narrows the least direct gap by 0.42 eV, and may move the onsets by as much."]}, "run_times": {"this_property": ["HSE06 single point with band energies (12 atoms, 32 k-points, bands at 4 k-points): 20 s on 16 vCPUs (Intel Xeon).", "r²SCAN single point with independent-particle optics (12 atoms, 75 k-points, 101 bands, k·p interpolation between the k-points): 49 s on 4 vCPUs (Intel Xeon).", "r²SCAN single point with independent-particle optics (12 atoms, 75 k-points, 1 k-point for the optics, 31 empty bands): 15 s on 4 vCPUs (Intel Xeon).", "Together these used 9.6 vCPU-minutes."]}}